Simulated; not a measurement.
{"formula": "MnSO4", "space_group": "F-43m", "property": "relaxed structure and formation energy", "method": {"name": "r²SCAN+U (U = 1.7 eV on Mn)", "program": "dft", "known_error": "On oxides and halides with a U in our tests, it missed measured formation enthalpies by 0.03 eV per atom and volumes by 1% on average. Its competing phases and elements may have used any of our builds. Put on one zero, their energies agreed within 0.13 meV per atom in nine of ten, but about one magnetic run in fifty ended in another state."}, "notes": ["A learned potential took the relaxation's first steps, and DFT finished it. No distortion of lower symmetry was looked for, except any that an order of spins or orbitals brings, so the crystal may be unstable against one.", "The hull is built from a list of measured and predicted phases of these elements, in the same method. Most of those were relaxed by a learned potential and then loosely by DFT, which in a few left the potential's cell as it was.", "The energies of the metals with a U, and of O₂, F₂ and Cl₂, each have a shift that is fitted to measured formation enthalpies.", "The formation energy is relative to Mn's fitted energy, orthorhombic S₈ and O₂'s fitted energy.", "Its gap is called direct or indirect in the zone of the magnetic cell, which is twice as large as the crystal's primitive cell and folds its bands.", "In our tests on oxides of divalent Mn or Ni, the gap in r²SCAN with a U was mostly too narrow, by up to 1.8 eV.", "r²SCAN+U can choose the wrong magnetic order, or give one to a crystal that really has none."], "values": {"formation_energy_eV_per_atom": -1.743, "energy_above_hull_meV_per_atom": 104, "band_gap_eV": 5.04, "gap_is_direct": false, "least_direct_gap_eV": 5.14, "density_g_per_cm3": 1.93, "volume_Å3_per_atom": 21.66, "magnetic_order": "antiferromagnetic", "kind_of_order_is_decided_in_this_method": true, "net_moment_μB_per_formula_unit": 0.0, "dimensions_of_bonding": 3, "is_polar": false, "nearest_neighbours_Å": {"S–O": 1.47, "Mn–O": 2.01}, "neighbours": {"Mn": "4 O at 2.01 Å [MnO₄ tetrahedron]", "S": "4 O at 1.47 Å", "O": "1 S at 1.47 Å and 1 Mn at 2.01 Å (S–O–Mn 180°)"}, "lowest_mixture_of_other_formulas": [{"formula": "MnS2O7", "space_group": "C2", "share_of_atoms": 0.714, "formation_energy_eV_per_atom": -1.643, "structure_is_from": "our own calculations"}, {"formula": "Mn3O4", "space_group": "I4_1/amd", "share_of_atoms": 0.167, "formation_energy_eV_per_atom": -2.061}, {"formula": "MnSO3", "space_group": "R-3", "share_of_atoms": 0.119, "formation_energy_eV_per_atom": -1.684}], "energy_above_that_mixture_meV_per_atom": -26}, "measured": ["Measured on MnSO4 (α, Cmcm): density 3.47 g/cm³ (X-ray density, from lattice constants).", "Measured on MnSO4 (α, Cmcm): density 3.46 g/cm³ (X-ray density, from lattice constants).", "Measured on MnSO4 (Cmcm): formation enthalpy -254.6 kcal/mol (298 K, evaluated from literature data).", "Measured on MnSO4 (Cmcm): formation enthalpy -1065.3 kJ/mol (298 K).", "Measured on MnSO4 (Cmcm): volume 12.09 Å³/atom (diffraction)."], "structure": {"cell": {"a": 8.04}, "sites": [["Mn", "4a", 0, 0, 0], ["S", "4c", 0.25, 0.25, 0.25], ["O", "16e", 0.1445, 0.1445, 0.1445]], "relaxed_in": "r²SCAN+U (U = 1.7 eV on Mn)", "before_relaxation": {"source": "a calculated one from the Open Quantum Materials Database", "space_group": "F-43m", "cell": {"a": 7.961}, "sites": [["Mn", "4a", 0, 0, 0], ["S", "4c", 0.25, 0.25, 0.25], ["O", "16e", 0.1436, 0.1436, 0.1436]]}}, "notes_on_the_results": {"notes": ["Through its 4 O, Mn shares corners with 4 S. Through its 4 O, S shares corners with 4 Mn.", "The crystal lies 104 meV per atom above another structure of this formula, a measured one (COD 1538523) in space group Cmcm. That structure has a formation energy of −1.848 eV per atom and 12.2 Å³ per atom, and is listed with 12 atoms in its primitive cell. On its own mesh of k-points, that structure's gap is 4.8 eV in r²SCAN+U (a full calculation may find another magnetic order, and a gap that differs by about 1 eV).", "Occupations of the d shells' natural orbitals, out of 1 for each spin, with U = 1.7 eV on Mn: Mn, majority 1.00 × 2, 0.99 × 3 and minority 0.06, 0.05 × 2, 0.04 × 2."]}, "run_times": {"relaxation_and_ground_state": ["The learned potential PET-OMat, first guess at the structure, which DFT may not use (6 atoms): 6 s on 4 vCPUs (AMD EPYC).", "r²SCAN+U single point, 7 runs (spin-polarised): from 6 s (6 atoms, 4×4×4 k-mesh, light settings) to 34 s (12 atoms, 216 k-points) on 4 vCPUs (Intel Xeon), summing to 1.8 min.", "r²SCAN+U relaxation (6 atoms, 4×4×4 k-mesh, spin-polarised, 5 steps): 11 s on 4 vCPUs (Intel Xeon).", "r²SCAN+U single point with band energies, 2 runs (12 atoms, 216 k-points, spin-polarised): 15 s (bands at 16 k-points) and 16 s (bands at 43 k-points) on 16 vCPUs (Intel Xeon).", "Together these used 16 vCPU-minutes."]}}